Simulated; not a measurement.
{"formula": "MnCo", "space_group": "Cm", "property": "magnetic moments under pressure", "method": {"name": "r²SCAN, from cells of slightly less and more volume with the shape and atoms relaxed, at 0 K", "program": "dft", "known_error": "In our tests of r²SCAN on three strongly magnetic metals, the net moment's fall with pressure was within 12% of the measured one in two of them, but three times too small in YFe₂, and in 29 crystals whose d ln m/d ln V was 1 or more, another meta-GGA found no magnetic order in half, and typically differed by a factor of two in the rest."}, "notes": ["r²SCAN can give V, Cr or Mn moments that are too large, or that the real metal lacks, and may then make it far too soft. In one test, on ten metals in which a third or more of the atoms were of those elements and had at least 1 μB, three bulk moduli were 24 to 43% below the measured ones, and the rest within 18%.", "The remaining notes are on the crystal's structure and ground state.", "r²SCAN puts the magnetic metals Cr, Fe and Co too low in energy beside many of their compounds, so one that has been made can seem unstable, most of all where that element is among its competing phases.", "r²SCAN can give a metal moments that are too large, or that the real one lacks, and can choose the wrong order.", "r²SCAN's large moments on Mn made several metals' volumes over 5% too large in our tests."], "caution": "Some of these results are doubtful; see the notes after them.", "structure": {"cell": {"a": 8.949, "b": 2.936, "c": 5.917, "beta": 109.33}, "sites": [["Mn", "2a", 0, 0, 0], ["Mn", "2a", 0.0034, 0, 0.5116], ["Mn", "2a", 0.3275, 0, 0.1711], ["Co", "2a", 0.3169, 0, 0.6616], ["Co", "2a", 0.6653, 0, 0.3408], ["Co", "2a", 0.6674, 0, 0.8364]], "relaxed_in": "r²SCAN", "starting_structure": "a calculated one from the Alexandria database"}, "values": {"log_moment_slope_with_log_volume": 0.72, "hydrostatic_bulk_modulus_GPa": 127}, "ground_state": {"method": "r²SCAN", "program": "dft", "energy_above_hull_meV_per_atom": 100, "magnetic_order": "antiferromagnetic"}, "notes_on_the_results": {"notes": ["With 2% less and more volume (steps of 0.02 in ln V), and the shape and atoms relaxed, in the same magnetic order, the pressure changes by +2.70 and −2.39 GPa, which is a bulk modulus of 127 GPa. Each 1% of volume changes a by 0.33%, b by 0.32% and c by 0.35%, and the angles too.", "The integral of the spin density's size, which is 2.78 μB per atom, changes by −1.45% when squeezed and by +1.44% when stretched, so d ln m/d ln V is 0.72.", "Its elastic constants didn't settle whether the structure is mechanically stable, and these results are for it with its symmetry kept.", "The remaining notes are on the crystal's structure and ground state.", "The crystal's relaxation moved far from the starting structure.", "Another structure of this formula, one from the Materials Project in space group Pm-3m, lies 30 meV per atom below the crystal."]}, "run_times": {"this_property": ["r²SCAN relaxation in a fixed cell, 9 runs (12 atoms, 594 k-points, spin-polarised): from 64 s (3 steps) to 2.3 min (4 steps) on 16 vCPUs (Intel Xeon), summing to 15 min."]}}